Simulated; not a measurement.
{"formula": "ZnH2Cl2", "space_group": "P4_2/mmc", "property": "relaxed structure and formation energy", "method": {"name": "r²SCAN+rVV10", "program": "dft", "known_error": "On layered crystals in our tests, it missed measured formation enthalpies by 0.08 eV per atom and volumes by 1.9% on average. Its competing phases and elements may have used any of our builds. Put on one zero, their energies agreed within 0.13 meV per atom in nine of ten, but about one magnetic run in fifty ended in another state."}, "notes": ["A learned potential took the relaxation's first steps, and DFT finished it. No distortion of lower symmetry was looked for, except any that an order of spins or orbitals brings, so the crystal may be unstable against one.", "The hull is built from a list of measured and predicted phases of these elements, in the same method. Most of those were relaxed by a learned potential and then loosely by DFT, which in a few left the potential's cell as it was.", "The formation energy leaves out zero-point energy, which matters with so much hydrogen.", "The formation energy is relative to hcp Zn, H₂ molecules and Cl₂ molecules.", "The gap in r²SCAN+rVV10 is typically 20 to 30% too narrow, by our tests."], "values": {"formation_energy_eV_per_atom": -0.85, "energy_above_hull_meV_per_atom": 6, "cohesive_energy_eV_per_atom": 2.65, "band_gap_eV": 5.19, "gap_is_direct": true, "least_direct_gap_eV": 5.19, "density_g_per_cm3": 2.54, "volume_Å3_per_atom": 18.11, "magnetic_order": "none", "dimensions_of_bonding": 2, "is_polar": false, "nearest_neighbours_Å": {"H–H": 0.74, "Zn–Cl": 2.27}, "neighbours": {"Zn": "4 Cl at 2.27 Å [ZnCl₄ tetrahedron]", "H": "1 H at 0.74 Å", "Cl": "2 Zn at 2.27 Å (107° apart)"}, "shortest_distances_of_other_pairs_Å": {"Zn–Zn": 3.67}, "lowest_mixture_of_other_formulas": [{"formula": "ZnCl2", "space_group": "P4_2/nmc", "share_of_atoms": 0.6, "formation_energy_eV_per_atom": -1.424, "structure_is_from": "the Materials Project"}, {"formula": "H2", "space_group": "I4/mmm", "share_of_atoms": 0.4, "formation_energy_eV_per_atom": -0.004, "structure_is_from": "the Materials Project"}], "energy_above_that_mixture_meV_per_atom": 6}, "structure": {"cell": {"a": 3.668, "c": 13.462}, "sites": [["Zn", "2e", 0, 0, 0.25], ["H", "4k", 0.1015, 0.5, 0.5], ["Cl", "4i", 0, 0.5, 0.15]], "relaxed_in": "r²SCAN+rVV10", "before_relaxation": {"source": "a calculated one from the Alexandria database", "space_group": "C2/c", "cell": {"a": 5.252, "b": 5.249, "c": 15.124, "beta": 90.75}, "sites": [["Zn", "4e", 0, 0.0172, 0.25], ["H", "8f", 0.2019, 0.2999, 0.9936], ["Cl", "8f", 0.2463, 0.2334, 0.6599]]}}, "notes_on_the_results": {"notes": ["The crystal's relaxation began in space group C2/c with 10 atoms in the primitive cell, and ended within 0.03 Å of the higher symmetry of space group P4_2/mmc.", "Through its 4 Cl, Zn shares corners with 4 Zn (Zn–Cl–Zn 107°).", "The strongest bonds, judged by their lengths, form layers and separate H₂ groups, and the shortest contact between those is H–H at 2.92 Å. That joins two of one kind of part, and not parts of different kinds.", "No other structure of this formula was found to lie lower.", "No moments survive from a start with parallel spins.", "The band gap is direct, at Γ."]}, "run_times": {"relaxation_and_ground_state": ["The learned potential PET-MAD, first guess at the structure, which DFT may not use (10 atoms): 10 s on 4 vCPUs (AMD EPYC).", "r²SCAN+rVV10 single point (10 atoms, 50 k-points, spin-polarised): 8 s on 4 vCPUs (AMD EPYC).", "r²SCAN+rVV10 relaxation, 3 runs (10 atoms): from 5 s (50 k-points, 2 steps) to 9 s (50 k-points, 9 steps) on 16 vCPUs (AMD EPYC), summing to 21 s.", "r²SCAN+rVV10 single point with band energies (10 atoms, 50 k-points, bands at 86 k-points): 5 s on 16 vCPUs (AMD EPYC).", "r²SCAN+rVV10 single point with band energies (10 atoms, 50 k-points, bands at 20 k-points): 5 s on 4 vCPUs (AMD EPYC).", "Together these used 8.5 vCPU-minutes."]}}